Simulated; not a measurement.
{"material": "HfO2 with Ga on 9.38% of the cation sites and V on 9.38% of the cation sites, stress-free", "series": ["Fluorite oxides with 3 Ga on cation sites and 3 V on cation sites, in a cell of 32 formula units, stress-free: the host changes", "HfO2 with 3 X on cation sites and 3 V on cation sites, in a cell of 32 formula units, stress-free: the element X changes", "HfO2 with n Ga on cation sites and n V on cation sites, in a cell of 32 formula units, stress-free: the number n changes"], "method": "Plane-wave PAW DFT in our DFT code, with static nuclei, in a neutral periodic cell of 32 formula units, Hf26Ga3V3O64. Structures were searched with the learned potential PET-MAD, which also proposed the steps, and relaxed on r²SCAN+rVV10's forces at the k-point (¼, ¼, ¼). Values in r²SCAN, PBEsol and LDA are each relaxed again in that functional, on its own lattice, and HSE06's are single points on the r²SCAN+rVV10 structures. Energies, gaps and charges are taken on four k-points that include Γ, after a search for lower electronic states, which also tries spin in the main method, and in the others if the gap is narrow. A gap is between the last filled and the first empty level there, a defect's included. The smooth cutoff is centred at 570 eV, or 510 eV in HSE06. The cell's edges are free and its angles held. The polar phase's long axis is a, its polar and spacer layers alternate along b, and its polar axis is c. Space groups are those of the pure oxides. The starting state was tested for a plateau by relaxing its atoms further, towards 0.001 eV/Å, and then its cell if they moved, and any fall of over 0.5 meV per formula unit was kept. The reversed states and any minimum on a route weren't tested so. The cations are in one fixed quasi-random arrangement. Coordinations are Hoppe's effective ones, with their weighted bond lengths. The dopants' and vacancies' sites aren't searched again in the reversed state, so it can differ in energy.", "known_errors": ["The checks against measurements give mean differences, for r²SCAN+rVV10 unless another method is named. Our marks were set beforehand. A value's is in brackets, and changes between compositions or stresses have to be within 50% of their size, with 80% going the right way.", "The polarisation by the tetragonal route, against spontaneous ones inferred from Y-doped HfO2 films: 12% off on 3 values (mark 20%). This met our marks.", "That polarisation, against √3 times the remanent one of (111) HfO2 films with Ce, Y or Zr: 2.1 times as large on 5 values (mark 20%); the changes are 46% off; 2 of 2 go the right way. This missed our marks. A remanent value counts only the part of a film that is polar and switches.", "The steepest slope of a uniform reversal's energy against its polarisation, on the route where it's least, against the coercive fields along c of (111) HfO2 films with Ce, Y or Zr: 7.7 times as large on 5 values (mark 50%). This missed our marks. Films switch by nuclei and moving walls.", "Barriers have no measured values. Other dopants weren't checked, nor the effects of vacancies or strain.", "VASP's r²SCAN+rVV10 differs by 4% on 22 barriers (of 74 meV per formula unit on average).", "In undoped crystals, on 24 barriers (of 106 meV per formula unit on average), the differences from the RPA are 5% for r²SCAN+rVV10, 7% for r²SCAN, 5% for PBEsol, 9% for LDA and 12% for HSE06.", "The free path is searched twice, the second time harder, and the lower sound one is kept. ", "Our DFT code warns that the Berry phases' mesh is coarse, but 2×2×4 k-points changed 15 polarisations by 0.3% at most.", "Another quasi-random arrangement of the dopants changed 48 uniform barriers by 11% on average, and 37 meV per formula unit at most."], "starting_state": {"r²SCAN+rVV10": {"a_b_c_A": [5.269, 4.968, 5.019], "volume_per_cation_site_A3": 32.85, "by_element": {"Ga": {"coordination": 4.8, "bond_A": 1.964, "bader_charge_e": 2.01}, "Hf": {"coordination": 6.4, "bond_A": 2.113, "bader_charge_e": 2.73}, "V": {"coordination": 4.5, "bond_A": 1.81, "bader_charge_e": 2.36}, "O": {"coordination": 3.0, "bond_A": 2.053, "bader_charge_e": -1.31}}, "mean_anion_shifts_from_fluorite_A": {"tetragonal_along_a": 0.405, "polar_along_c": 0.195, "antipolar_along_c": 0.268}}, "gap_eV": {"r²SCAN+rVV10": 2.03, "HSE06": 3.17}}, "uniform_reversal": {"by the tetragonal structure": {"motion": "The threefold oxygens go back through their fluorite sites, and the same layers end polar.", "no_band_to_a_reversed_state": "In r²SCAN+rVV10 the reversed state relaxed to a structure nearer to the tetragonal phase. It ended 0.35 Å rms from the pure tetragonal phase, with 3 atoms over 0.7 Å from its sites, and 28% of the way to the Pbcn phase."}, "with the layers changing roles": {"motion": "The spacer layers turn polar as the polar ones turn into spacers. Halfway is the Pbcn structure, or the tetragonal one where the antipolar shift vanishes.", "no_band_to_a_reversed_state": "In r²SCAN+rVV10 the reversed state distorted past our own limits for counting it as that phase, or changed its variant. It ended 0.25 Å rms from the pure polar phase, with 4 atoms over 0.7 Å from its sites, and 26% of the way to the Pbcn phase."}, "across the cation planes": {"motion": "The threefold oxygens go on through a plane of cations, by the Pbcm structure. That moves charge the opposite way to the other two routes.", "no_band_to_a_reversed_state": "In r²SCAN+rVV10 the reversed state relaxed to a structure nearer to the tetragonal phase. It ended 0.36 Å rms from the pure tetragonal phase, with 4 atoms over 0.7 Å from its sites, and 26% of the way to the monoclinic phase."}}, "run_times": ["tighter r²SCAN+rVV10 relaxations of the phases in our DFT code, 13 runs (96 atoms): 68 to 113 s each on 8 vCPUs (AMD EPYC 9755).", "one route's r²SCAN+rVV10 relaxations and elastic bands in our DFT code, with starts and steps from PET-MAD, 3 runs (96 atoms): 256 to 823 s each on 8 vCPUs (AMD EPYC 9755).", "r²SCAN+rVV10 single points in our DFT code, with a search for lower electronic states and Bader charges (96 atoms): 1,714 s on 8 vCPUs (AMD EPYC 9755).", "the phases, bands and saddle relaxed again in r²SCAN, in our DFT code, with steps from PET-MAD (96 atoms): 460 s on 8 vCPUs (AMD EPYC 9755).", "tighter r²SCAN relaxations of the phases in our DFT code (96 atoms): 336 s on 8 vCPUs (AMD EPYC 9755).", "r²SCAN single points in our DFT code, with a search for lower electronic states (96 atoms): 542 s on 8 vCPUs (AMD EPYC 9755).", "the phases, bands and saddle relaxed again in PBEsol, in our DFT code, with steps from PET-MAD (96 atoms): 281 s on 8 vCPUs (AMD EPYC 9755).", "tighter PBEsol relaxations of the phases in our DFT code (96 atoms): 288 s on 8 vCPUs (AMD EPYC 9755).", "PBEsol single points in our DFT code, with a search for lower electronic states (96 atoms): 118 s on 8 vCPUs (AMD EPYC 9755).", "the phases, bands and saddle relaxed again in LDA, in our DFT code, with steps from PET-MAD (96 atoms): 449 s on 8 vCPUs (AMD EPYC 9755).", "tighter LDA relaxations of the phases in our DFT code (96 atoms): 183 s on 8 vCPUs (AMD EPYC 9755).", "LDA single points in our DFT code, with a search for lower electronic states (96 atoms): 135 s on 8 vCPUs (AMD EPYC 9755).", "HSE06 single points in our DFT code, with a search for lower electronic states (96 atoms): 47 s on one H100."]}